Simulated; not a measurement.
{"formula": "Sc2Se3", "space_group": "C2/m", "property": "self-trapping of a carrier as a small polaron", "of": {"carrier": "hole"}, "method": {"name": "r²SCAN supercell at one k-point, searched from several distortions in PBEsol, with the carrier's self-interaction avoided by taking its energy from an orbital of the distorted, neutral cell and its forces from a run with a twentieth of it", "program": "VASP 6.6.1, with our DFT code for the permittivities", "known_error": "In 34 cases in oxides and halides, of which only three were free holes, it agreed with measurement on whether a carrier traps itself."}, "notes": ["A starting distortion around a single atom was calculated for Se, and for no other element.", "Only a few of the crystal's bonds and sites were distorted, so a trap elsewhere isn't ruled out."], "caution": "Some of these results are doubtful; see the notes after them.", "structure": {"cell": {"a": 6.67, "b": 11.542, "c": 6.666, "beta": 109.55}, "sites": [["Sc", "2a", 0, 0, 0], ["Sc", "2d", 0, 0.5, 0.5], ["Sc", "4g", 0, 0.3339, 0], ["Se", "4i", 0.2565, 0, 0.7514], ["Se", "8j", 0.2487, 0.3362, 0.7553]], "relaxed_in": "r²SCAN", "starting_structure": "a calculated one from the Alexandria database"}, "values": {"trapping_energy_eV": 0.0}, "ground_state": {"method": "r²SCAN", "program": "our DFT code", "energy_above_hull_meV_per_atom": 0, "magnetic_order": "none"}, "notes_on_the_results": {"notes": ["The supercell has 50 atoms, and its images lie 10.9 Å apart. In that cell, at one mean-value k-point, away from Γ, VASP relaxed four starting distortions with PBEsol, in which none bound the hole, and then the likeliest of them with r²SCAN. In r²SCAN, at that k-point, the undistorted cell's highest filled orbital is 88% on Se and 12% on Sc, counting only what lies within spheres about the atoms.", "No self-trapped hole was found. From the likeliest starting structure it spread too far to count as localised in both functionals, even when the forces that it exerts on the atoms were artificially increased. So the trapping energy is given as 0. A large polaron, wider than the cell, isn't ruled out.", "Another form of this crystal is 2 meV per atom lower, so this one may be unstable to a distortion that this supercell can't hold.", "The remaining notes are on the crystal's structure and ground state.", "At its size, the gap in r²SCAN is typically 20 to 40% too narrow, by our tests, and can be under half the real one."]}, "run_times": {"this_property": ["Our DFT code, r²SCAN single point (10 atoms, 36 k-points): 6 s on 4 vCPUs (AMD EPYC).", "Our DFT code, r²SCAN DFPT Γ-point phonons, permittivity and Born charges with their ground state (10 atoms, 4×4×4 k-mesh, 6×6×6 k-mesh for the density and further k-points of its own for the field's response): 92 s on 16 vCPUs (AMD EPYC).", "pydefect, finite-size charge corrections: 3 s on 4 vCPUs (AMD EPYC)."]}}